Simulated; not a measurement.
{"formula": "NH4AgMoS4", "space_group": "I-4", "property": "infrared spectrum", "method": {"name": "r²SCAN+rVV10, from the harmonic vibrations at Γ and the Born charges, with the response to a field in r²SCAN", "program": "dft", "known_error": "In our tests of r²SCAN on 200 measured infrared and Raman lines of 41 crystals, half of the frequencies were within 1.6% and nine in ten within 7%, soft ones worst, but no intensity was compared with a measurement."}, "notes": ["By symmetry, the optical modes are 6A, seen in Raman spectra alone; and 8B + 8E, seen in both Raman and infrared spectra.", "Only a few kinds of bond are examined in naming a mode's motion, so it may also stretch others.", "An imaginary frequency means that in r²SCAN+rVV10 the crystal would distort along that vibration.", "The lines are at their harmonic, transverse frequencies, and a negative one is imaginary. Stability away from Γ wasn't calculated. Intensities are areas, averaged over directions and for a mole of the formula as it's written. A relative one has the largest as 100, and is null where symmetry forbids the line. Brackets give the direction of the field that is absorbed. Only the main shares of the kinetic energy are given.", "Harmonic stretches of bonds to H lie several per cent above the real ones.", "The remaining notes are on the crystal's structure and ground state.", "r²SCAN+rVV10 puts Cu's and Ag's filled d levels too high, so such a compound's gap is typically 0.6 to 1.1 eV too narrow, and can close."], "values": {"infrared_active_lines": 16, "strongest_line_cm-1": null, "as_calculated_for_the_unstable_structure": {"strongest_line_cm-1": 3361, "its_intensity_km_per_mol": 2632, "total_intensity_km_per_mol": 5524, "highest_polar_longitudinal_frequency_cm-1": 3372, "lines": [{"frequency_cm-1": -165, "symmetry": "E (⊥ c)", "relative_intensity": 5, "raman_active": true, "kinetic_energy": "H 96%", "motion": "turns NH₄ groups"}, {"frequency_cm-1": 46, "symmetry": "B (∥ c)", "relative_intensity": 2, "raman_active": true, "kinetic_energy": "N 73%, H 22%", "motion": "shifts NH₄ groups"}, {"frequency_cm-1": 61, "symmetry": "E (⊥ c)", "relative_intensity": 0, "raman_active": true, "kinetic_energy": "Ag 56%, S 27%"}, {"frequency_cm-1": 94, "symmetry": "A", "relative_intensity": null, "raman_active": true, "kinetic_energy": "S 100%"}, {"frequency_cm-1": 153, "symmetry": "E (⊥ c)", "relative_intensity": 6, "raman_active": true, "kinetic_energy": "N 35%, S 32%, Mo 19%"}, {"frequency_cm-1": 157, "symmetry": "B (∥ c)", "relative_intensity": 0, "raman_active": true, "kinetic_energy": "Ag 63%, S 19%, Mo 18%"}, {"frequency_cm-1": 182, "symmetry": "E (⊥ c)", "relative_intensity": 4, "raman_active": true, "kinetic_energy": "S 52%, N 30%"}, {"frequency_cm-1": 183, "symmetry": "B (∥ c)", "relative_intensity": 0, "raman_active": true, "kinetic_energy": "S 100%"}, {"frequency_cm-1": 208, "symmetry": "E (⊥ c)", "relative_intensity": 1, "raman_active": true, "kinetic_energy": "S 86%"}, {"frequency_cm-1": 235, "symmetry": "A", "relative_intensity": null, "raman_active": true, "kinetic_energy": "H 99%", "motion": "turns NH₄ groups"}, {"frequency_cm-1": 249, "symmetry": "A", "relative_intensity": null, "raman_active": true, "kinetic_energy": "S 99%"}, {"frequency_cm-1": 269, "symmetry": "B (∥ c)", "relative_intensity": 0, "raman_active": true, "kinetic_energy": "S 77%, Mo 20%"}, {"frequency_cm-1": 449, "symmetry": "A", "relative_intensity": null, "raman_active": true, "kinetic_energy": "S 100%", "motion": "stretches Mo–S"}, {"frequency_cm-1": 451, "symmetry": "B (∥ c)", "relative_intensity": 18, "raman_active": true, "kinetic_energy": "S 66%, Mo 33%", "motion": "stretches Mo–S"}, {"frequency_cm-1": 456, "symmetry": "E (⊥ c)", "relative_intensity": 21, "raman_active": true, "kinetic_energy": "S 65%, Mo 34%", "motion": "stretches Mo–S"}, {"frequency_cm-1": 1376, "symmetry": "B (∥ c)", "relative_intensity": 2, "raman_active": true, "kinetic_energy": "H 86%", "motion": "bends NH₄ groups"}, {"frequency_cm-1": 1431, "symmetry": "E (⊥ c)", "relative_intensity": 27, "raman_active": true, "kinetic_energy": "H 85%", "motion": "bends NH₄ groups"}, {"frequency_cm-1": 1635, "symmetry": "A", "relative_intensity": null, "raman_active": true, "kinetic_energy": "H 100%", "motion": "bends NH₄ groups"}, {"frequency_cm-1": 1693, "symmetry": "B (∥ c)", "relative_intensity": 0, "raman_active": true, "kinetic_energy": "H 100%", "motion": "bends NH₄ groups"}, {"frequency_cm-1": 3278, "symmetry": "A", "relative_intensity": null, "raman_active": true, "kinetic_energy": "H 100%", "motion": "stretches N–H symmetrically"}, {"frequency_cm-1": 3351, "symmetry": "B (∥ c)", "relative_intensity": 22, "raman_active": true, "kinetic_energy": "H 92%", "motion": "stretches N–H antisymmetrically"}, {"frequency_cm-1": 3361, "symmetry": "E (⊥ c)", "relative_intensity": 100, "raman_active": true, "kinetic_energy": "H 92%", "motion": "stretches N–H antisymmetrically"}]}}, "structure": {"cell": {"a": 7.889, "c": 5.778}, "sites": [["Ag", "2a", 0, 0, 0], ["Mo", "2b", 0, 0, 0.5], ["N", "2c", 0, 0.5, 0.25], ["H", "8g", 0.0444, 0.4022, 0.3506], ["S", "8g", 0.121, 0.7976, 0.7069]], "relaxed_in": "r²SCAN+rVV10", "starting_structure": "a calculated one from the Materials Project"}, "ground_state": {"method": "r²SCAN+rVV10", "program": "dft", "energy_above_hull_meV_per_atom": 56, "magnetic_order": "none"}, "notes_on_the_results": {"notes": ["No line or strength counts as a value, since the structure is unstable.", "The Born charges, as means over directions and each element's atoms, are 0.30 for Ag, 2.89 for Mo, −0.71 for N, 0.52 for H and −1.14 for S. A line's dipole needn't follow from the mean Born charges, since their principal values run from −0.04 to 0.47 for Ag, from −0.90 to −0.33 for N, from 0.24 to 0.95 for H and from −2.57 to −0.37 for S."]}, "run_times": {"this_property": ["r²SCAN+rVV10 finite-difference Γ-point phonons with their ground state (11 atoms, 96 k-points): 89 s on 16 vCPUs (Intel Xeon).", "r²SCAN DFPT permittivity and Born charges with their ground state (11 atoms, 96 k-points, further k-points of its own for the field's response): 10 s on 16 vCPUs (AMD EPYC).", "Together these used 26 vCPU-minutes."]}}